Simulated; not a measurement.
{"material": "amorphous C₅₁H₃₁Si₁₈ at 1.798 g/cm³", "family": "covalent amorphous films", "design": {"base": "C", "second": "H", "second_percent": 31, "third": "Si", "third_percent": 18, "fourth": null, "fourth_percent": 0, "packing": 73}, "nominal_atomic_percent": {"C": 51.0, "H": 31.0, "Si": 18.0}, "method": "One cell of this glass, which learned potentials quenched from the melt and DFT then relaxed. One cell's values scatter about the glass's. Springs hindered gas molecules from forming while it was hot, and where there is Si they also hinder any O from bonding to C or H. The density is an input. So fast a quench leaves far more dangling bonds than a real film has, and the composition may really crystallise or unmix. VASP then calculated the cells in r²SCAN+rVV10 at one k-point, without spin. A cell counts as relaxed if no force is over 0.15 eV/Å. A learned potential proposes how the ions follow a strain or a field, and directions in which it slides are pinned. That can leave one cell's modulus a fifth too high. The moduli are Voigt's averages, an upper bound. Neighbours are counted within 0.4 Å of the sum of their covalent radii but not across four-membered rings, and their means are over the atoms other than hydrogen. The mean bond length averages each kind of bond's median, and leaves out bonds to hydrogen. The formation energy is from the elements' crystals and molecules, whose runs had their own cutoff and k-meshes, with no correction. The electrons' responses are plain r²SCAN's. The spectrum is of independent electrons on a finer mesh, with the empty bands raised by HSE06's shift. The index is at 633 nm, from ε∞ in a finite field, with that spectrum's dispersion. A defect's absorption can pull a cell's index below √ε∞.", "check_against_measurements": {"summary": "Against measurements on deposited films, at their measured densities, this method's mean error, and its root-mean-square error in a change, were: Young's modulus 15% high and 31% (9 cases, and 4 with no value); index 31% high and 76% (10 cases, and 7 with no value); dielectric constant κ 4% low and 23% (13 cases, and 1 with no value). Over amorphous materials of all sorts, they were 1% high and 2% for 50 bond lengths, and 1% high and 13% for 53 coordination numbers. The index did no better than predicting no change. No formation energy or thermal conductivity was compared.", "properties": {"Young's modulus": {"bar": "missed, with an error in a change of 31%, against a bar of 22% and 143% for predicting no change", "least_change_taken_as_resolved": "37%"}, "dielectric constant κ": {"bar": "missed, with an error in a change of 23%, against a bar of 15% and 40% for predicting no change", "least_change_taken_as_resolved": "27%"}, "mean bond length": {"bar": "missed, with an error in a change of 2.7% among films, against a bar of 2% and 22% for predicting no change", "least_change_taken_as_resolved": "4%"}, "mean coordination number": {"bar": "missed, with an error in a change of 13% (15% among films), against a bar of 10% and 69% for predicting no change", "least_change_taken_as_resolved": "17%"}}, "failed": {"refractive index": "an error in a change of 76%, against a bar of 3.5% and 18% for predicting no change"}}, "atoms_in_the_cell": {"C": 66, "H": 40, "Si": 24}, "density_g_per_cm3": 1.798, "youngs_modulus_gpa": 93.774, "mean_coordination": 3.822, "mean_bond_length_angstrom": 1.756, "formation_energy_ev_per_atom": 0.197, "pressure_gpa": 1.818, "bulk_modulus_gpa": 57.537, "shear_modulus_gpa": 38.17, "hse06_gap_between_levels_at_gamma_ev": 0.599, "failures": ["It gave no response to a field. Its ε∞ was very uneven or far too large, as a level in the gap can make it, and is left out."], "structure_from_the_learned_potential": {"cubic_cell_side_angstrom": 11.165, "positions_angstrom": {"C": [[6.16, 7.486, 0.77], [5.399, 9.907, 2.279], [10.417, 9.615, 5.12], [4.362, 9.894, 4.479], [7.052, 8.825, 9.145], [1.878, 0.227, 5.312], [9.882, 5.029, 4.298], [8.126, 0.827, 2.652], [2.37, 9.773, 2.595], [5.18, 1.025, 3.29], [2.554, 7.32, 5.847], [9.344, 0.613, 10.942], [6.666, 10.746, 0.343], [0.495, 2.88, 9.01], [3.338, 10.909, 2.306], [1.047, 0.539, 10.444], [10.952, 7.255, 4.596], [7.694, 8.192, 6.373], [10.623, 2.911, 10.177], [7.182, 8.368, 1.481], [7.86, 10.123, 9.021], [4.456, 2.018, 8.968], [10.18, 1.352, 5.047], [1.827, 8.608, 5.588], [4.987, 8.504, 4.485], [4.345, 9.143, 1.355], [6.716, 6.766, 3.986], [6.054, 8.106, 3.77], [7.771, 9.648, 0.876], [5.564, 6.529, 6.829], [7.113, 3.409, 3.929], [5.209, 0.737, 9.147], [2.73, 11.008, 6.526], [0.131, 0.831, 2.074], [4.638, 9.025, 7.146], [10.609, 8.94, 2.653], [1.991, 9.447, 9.409], [7.976, 5.058, 6.468], [10.387, 6.457, 2.402], [6.559, 9.036, 2.748], [0.225, 8.381, 5.539], [8.486, 1.455, 8.058], [9.847, 9.854, 3.66], [7.605, 2.676, 10.957], [11.031, 0.011, 7.715], [4.0, 10.569, 0.97], [10.771, 7.534, 3.221], [3.49, 1.833, 7.824], [10.497, 6.025, 5.085], [3.169, 10.413, 8.813], [2.653, 0.53, 7.917], [4.608, 10.735, 3.259], [10.994, 8.2, 7.068], [6.283, 0.37, 6.489], [9.948, 5.242, 2.915], [2.51, 8.154, 8.796], [2.052, 6.296, 6.567], [7.113, 1.006, 5.619], [10.37, 8.935, 10.354], [5.027, 8.358, 0.246], [5.276, 1.296, 1.786], [4.569, 10.703, 9.35], [2.249, 9.573, 6.815], [3.105, 8.531, 2.005], [5.469, 11.036, 1.218], [3.311, 9.115, 7.828]], "H": [[9.554, 4.501, 2.224], [7.616, 8.014, 9.618], [7.279, 4.534, 7.123], [6.2, 3.845, 4.351], [0.103, 3.425, 8.146], [6.628, 6.922, 11.126], [10.331, 8.454, 9.373], [10.505, 3.94, 10.528], [7.24, 3.833, 2.929], [6.059, 5.964, 3.636], [6.607, 2.85, 10.556], [8.833, 5.34, 7.081], [6.049, 2.023, 1.541], [9.963, 8.777, 1.784], [5.787, 6.752, 1.49], [3.117, 7.498, 9.416], [2.83, 2.702, 7.738], [1.384, 3.435, 9.328], [8.015, 7.729, 1.794], [10.336, 8.094, 11.051], [3.341, 7.767, 2.746], [10.763, 2.276, 4.965], [2.088, 1.198, 4.857], [10.53, 5.901, 6.158], [4.078, 1.82, 6.902], [3.452, 10.82, 0.073], [5.125, 2.858, 8.767], [7.633, 6.694, 3.403], [4.282, 7.747, 10.899], [2.902, 0.735, 2.394], [7.915, 3.57, 0.335], [4.447, 1.672, 3.786], [3.913, 2.247, 9.894], [0.963, 1.38, 2.527], [10.314, 6.618, 1.332], [2.041, 0.772, 10.84], [5.272, 5.623, 7.349], [2.509, 8.042, 1.227], [2.663, 5.411, 6.72], [4.369, 1.722, 1.352]], "Si": [[0.824, 9.871, 10.745], [0.041, 0.049, 5.801], [8.677, 1.87, 6.203], [7.128, 6.572, 5.83], [8.907, 10.056, 10.602], [4.387, 7.585, 5.943], [6.302, 8.205, 7.535], [9.897, 0.652, 3.317], [8.117, 10.115, 2.779], [2.484, 9.849, 4.401], [4.659, 10.584, 6.167], [5.79, 9.61, 10.251], [6.885, 0.468, 8.313], [0.752, 9.597, 7.896], [0.73, 10.102, 1.868], [0.996, 1.08, 8.685], [6.882, 1.528, 3.866], [10.928, 1.374, 0.245], [8.527, 3.939, 5.132], [8.978, 2.07, 9.765], [0.998, 6.949, 7.98], [7.845, 1.04, 0.731], [9.216, 10.853, 7.875], [9.234, 9.007, 6.497]]}}, "structure_relaxed_by_dft": {"cubic_cell_side_angstrom": 11.165, "positions_angstrom": {"C": [[6.141, 7.473, 0.755], [5.372, 9.895, 2.279], [10.448, 9.612, 5.119], [4.349, 9.877, 4.479], [7.076, 8.781, 9.17], [1.896, 0.252, 5.313], [9.868, 5.016, 4.297], [8.122, 0.819, 2.656], [2.35, 9.772, 2.585], [5.163, 1.018, 3.299], [2.545, 7.34, 5.844], [9.345, 0.603, 10.965], [6.674, 10.725, 0.365], [0.518, 2.905, 9.043], [3.321, 10.914, 2.31], [1.04, 0.526, 10.452], [10.948, 7.245, 4.582], [7.704, 8.207, 6.329], [10.633, 2.911, 10.207], [7.165, 8.34, 1.488], [7.882, 10.119, 9.037], [4.481, 2.04, 8.942], [10.172, 1.363, 5.058], [1.817, 8.606, 5.588], [4.953, 8.483, 4.47], [4.318, 9.141, 1.347], [6.635, 6.707, 3.936], [6.007, 8.072, 3.743], [7.773, 9.633, 0.898], [5.579, 6.537, 6.83], [7.11, 3.401, 3.944], [5.223, 0.756, 9.159], [2.75, 11.025, 6.528], [0.118, 0.812, 2.084], [4.68, 9.03, 7.144], [10.582, 8.938, 2.649], [2.011, 9.451, 9.422], [7.98, 5.095, 6.456], [10.339, 6.455, 2.395], [6.529, 9.018, 2.746], [0.212, 8.38, 5.512], [8.501, 1.457, 8.061], [9.844, 9.863, 3.674], [7.617, 2.688, 10.959], [11.045, 0.02, 7.717], [3.984, 10.578, 0.965], [10.734, 7.532, 3.211], [3.51, 1.845, 7.802], [10.495, 6.012, 5.076], [3.192, 10.415, 8.818], [2.681, 0.54, 7.919], [4.586, 10.728, 3.259], [11.031, 8.204, 7.091], [6.288, 0.388, 6.5], [9.912, 5.234, 2.911], [2.555, 8.156, 8.81], [2.14, 6.282, 6.602], [7.13, 1.011, 5.625], [10.37, 8.923, 10.343], [5.009, 8.358, 0.24], [5.277, 1.296, 1.793], [4.594, 10.716, 9.351], [2.277, 9.58, 6.81], [3.07, 8.522, 1.988], [5.457, 11.027, 1.226], [3.338, 9.128, 7.83]], "H": [[9.5, 4.497, 2.223], [7.658, 7.982, 9.648], [7.287, 4.587, 7.134], [6.204, 3.829, 4.402], [0.125, 3.447, 8.17], [6.609, 6.921, 11.098], [10.275, 8.478, 9.345], [10.475, 3.925, 10.591], [7.197, 3.846, 2.944], [5.934, 5.911, 3.659], [6.618, 2.905, 10.574], [8.855, 5.378, 7.051], [6.067, 2.018, 1.556], [9.927, 8.777, 1.787], [5.768, 6.72, 1.463], [3.167, 7.517, 9.448], [2.845, 2.714, 7.698], [1.425, 3.446, 9.354], [7.993, 7.697, 1.814], [10.346, 8.07, 11.033], [3.297, 7.744, 2.723], [10.776, 2.275, 4.948], [2.124, 1.218, 4.848], [10.536, 5.887, 6.152], [4.097, 1.818, 6.873], [3.422, 10.834, 0.074], [5.161, 2.875, 8.735], [7.517, 6.578, 3.302], [4.266, 7.752, 10.878], [2.876, 0.741, 2.403], [7.97, 3.574, 0.338], [4.428, 1.674, 3.794], [3.95, 2.288, 9.874], [0.956, 1.352, 2.547], [10.231, 6.624, 1.326], [2.035, 0.755, 10.859], [5.347, 5.583, 7.295], [2.461, 8.047, 1.201], [2.829, 5.459, 6.784], [4.384, 1.749, 1.346]], "Si": [[0.814, 9.859, 10.741], [0.063, 0.062, 5.803], [8.688, 1.881, 6.211], [7.122, 6.594, 5.771], [8.897, 10.042, 10.625], [4.397, 7.607, 5.959], [6.341, 8.195, 7.562], [9.882, 0.644, 3.33], [8.096, 10.093, 2.795], [2.473, 9.862, 4.395], [4.676, 10.598, 6.152], [5.821, 9.605, 10.257], [6.896, 0.467, 8.334], [0.788, 9.631, 7.907], [0.706, 10.092, 1.867], [1.008, 1.091, 8.702], [6.88, 1.515, 3.866], [10.928, 1.36, 0.269], [8.52, 3.938, 5.137], [8.989, 2.048, 9.787], [1.067, 7.018, 7.907], [7.831, 1.042, 0.745], [9.227, 10.859, 7.887], [9.212, 9.075, 6.457]]}}, "run_times": ["melt and quenches on learned NEPs in LAMMPS, and an anneal on PET-MAD-S 1.6, 6 runs (128 to 130 atoms): 7,028 to 9,082 s each on 4 vCPUs (AMD EPYC).", "r²SCAN+rVV10 relaxation in VASP, 5 runs (128 to 130 atoms): 439 to 4,230 s each on 16 vCPUs (AMD EPYC, Intel Xeon).", "r²SCAN response to a field in VASP, with no result, 3 runs: 76 to 613 s each on 16 vCPUs (AMD EPYC, Intel Xeon).", "r²SCAN+rVV10 elastic constants in VASP, 5 runs (128 to 130 atoms): 826 to 2,808 s each on 16 vCPUs (AMD EPYC, Intel Xeon).", "HSE06 levels in VASP, 4 runs (128 to 130 atoms): 114 to 703 s each on 16 vCPUs (AMD EPYC).", "r²SCAN optical spectrum in VASP, 4 runs (128 to 130 atoms): 326 to 784 s each on 16 vCPUs (AMD EPYC, Intel Xeon).", "r²SCAN response to a field in VASP (130 atoms): 1,872 s on 16 vCPUs (Intel Xeon).", "r²SCAN response to a field in VASP (again, by damped steps, as the Born charges had missed their sum rule) (130 atoms): 12,371 s on 16 vCPUs (AMD EPYC).", "r²SCAN+rVV10 force constants in VASP (130 atoms): 831 s on 16 vCPUs (AMD EPYC)."]}